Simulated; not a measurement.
{"formula": "HfTi2Bi", "space_group": "P4/mmm", "property": "electric field gradients and quadrupole couplings", "method": {"name": "r²SCAN", "program": "dft", "known_error": "In our tests on 74 crystals, none a known magnet or with a U, 83 quadrupole couplings lay typically 10% from the measured ones, but small ones can be far off, and in four salts with nearly degenerate d orbitals Fe's Mössbauer splittings were mostly 1.6 to 3 times too large."}, "notes": ["The gradients are for atoms at rest. Vzz is the tensor's principal value of largest size. A coupling is the size of eQVzz/h, for the isotope's tabulated quadrupole moment Q (Stone, IAEA, INDC(NDS)-0833, 2021, and for Bi arXiv:2503.19488). The gradients are calculated with harder PAW data than usual, which can change the gradients at elements other than Bi by about a tenth.", "Spin–orbit coupling is left out, which can move the gradients at and beside Hf and Bi. In our tests it moved some heavy elements' by next to nothing, and Bi's in Bi₂Se₃ by over half.", "The gradients are those of the magnetic state, whose order, uneven filling of the orbitals or slight distortion can give a site a gradient or an asymmetry that the structure's symmetry forbids. Where it makes a site's atoms differ, the largest is given. An NQR line leaves out the hyperfine field of that order, which would split it.", "The remaining notes are on the crystal's structure and ground state.", "r²SCAN can give a metal moments that are too large, or that the real one lacks, and can choose the wrong order."], "caution": "Some of these results are doubtful; see the notes after them.", "values": {"sites": {"Hf": {"Vzz_1e21_V_per_m2": 22.8, "asymmetry": 0.0, "isotope": "177Hf", "quadrupole_coupling_size_MHz": 1860, "highest_NQR_line_MHz": 399}, "Ti": {"Vzz_1e21_V_per_m2": -2.19, "asymmetry": 0.0, "isotope": "49Ti", "quadrupole_coupling_size_MHz": 13.1, "highest_NQR_line_MHz": 2.8}, "Bi": {"Vzz_1e21_V_per_m2": 4.84, "asymmetry": 0.0, "Vzz_axis": "along c (towards a neighbouring Hf)", "isotope": "209Bi", "quadrupole_coupling_size_MHz": 49.4, "highest_NQR_line_MHz": 8.23}}}, "structure": {"cell": {"a": 3.573, "c": 6.342}, "sites": [["Hf", "1a", 0, 0, 0], ["Ti", "2h", 0.5, 0.5, 0.2549], ["Bi", "1b", 0, 0, 0.5]], "relaxed_in": "r²SCAN", "starting_structure": "a calculated one from the Alexandria database"}, "ground_state": {"method": "r²SCAN", "program": "dft", "energy_above_hull_meV_per_atom": 49, "magnetic_order": "antiferromagnetic"}, "notes_on_the_results": {"notes": ["By Löwdin's projections, Bi's p orbital along the axis of Vzz holds 1.26 electrons, and the two across it 1.26 each on average. These counts move charge from anions to cations, so they compare only between sites with like neighbours, and to about 0.03 electron. In our tests an imbalance of under 0.2 electron followed the gradient poorly.", "At Hf and Ti, a coarser mesh of k-points may change the gradient by up to a quarter, or by 0.04 × 10²¹ V/m² where it is small."]}, "run_times": {"this_property": ["r²SCAN single point with electric field gradients, 2 runs (8 atoms, spin-polarised, 800 eV cutoff): 50 s (1,134 k-points) and 92 s (2,304 k-points) on 16 vCPUs (AMD EPYC).", "r²SCAN single point (8 atoms, 1,372 k-points, spin-polarised): 38 s on 16 vCPUs (AMD EPYC).", "Together these used 48 vCPU-minutes."]}}